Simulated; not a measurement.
{"formula": "C11H19Cl2FeN2PS", "space_group": "P-1", "property": "orbital make-up of the electronic states", "method": {"name": "r²SCAN+rVV10, with Löwdin's projections of the states", "program": "our DFT code", "known_error": "In our tests on 61 crystals, our DFT code and VASP agreed within 0.05 eV on a centre and 1 point on a share nine times in ten, but another choice of orbitals often changes a share by 10 to 60% of itself, and typically moves a centre by 0.1 eV, or by 0.3 for an early metal's d and 0.7 for a metal's p."}, "notes": ["Our DFT code projects the states on free atoms' orbitals, made orthogonal by Löwdin's method, and our own script averages over energy, so counts and shares are approximate.", "A shell's centre is the mean energy of the middle 80% of its filled states, over all its element's atoms, and its marks are the means around their 10% and 90% points. Its count includes its share of the bonds, so a formally empty shell has one too.", "Energies are from the valence-band top, and states are counted down to −12 eV. A shell may have gaps between its marks, so its centre is a mean and needn't be a level. Weight in a distant band can pull a mark far out, and the centre too.", "The shares of the highest filled and the lowest empty state are means over any states that are degenerate with them. Those within 0.3 eV can differ, since a flatter band nearby can outweigh that state.", "The rest of the states lies in shells that aren't named, such as most elements' outer s, or in no orbital, as between the atoms. Most metals' empty p shells aren't projected on, so their neighbours' counts and shares take in part of that weight.", "The remaining notes are on the crystal's structure and ground state.", "Without a U, the gap in r²SCAN+rVV10 of a compound with moments on an open d shell can be several times too narrow.", "r²SCAN+rVV10 can choose the wrong magnetic order, or give one to a crystal that really has none."], "caution": "Some of these results are doubtful; see the notes after them.", "structure": {"cell": {"a": 8.198, "b": 10.02, "c": 10.067, "alpha": 85.21, "beta": 69.88, "gamma": 82.39}, "sites": [["N", "2i", 0.0865, 0.2989, 0.2873], ["N", "2i", 0.2828, 0.4201, 0.3398], ["H", "2i", 0.038, 0.6917, 0.7166], ["H", "2i", 0.0284, 0.8726, 0.8665], ["H", "2i", 0.0366, 0.2555, 0.6356], ["H", "2i", 0.0205, 0.9624, 0.3894], ["H", "2i", 0.0485, 0.8779, 0.099], ["H", "2i", 0.1086, 0.4701, 0.6925], ["H", "2i", 0.0644, 0.2814, 0.9684], ["H", "2i", 0.1271, 0.8903, 0.6021], ["H", "2i", 0.1316, 0.4226, 0.0214], ["H", "2i", 0.158, 0.0359, 0.6723], ["H", "2i", 0.2198, 0.968, 0.9876], ["H", "2i", 0.2393, 0.3627, 0.8498], ["H", "2i", 0.2552, 0.7489, 0.4008], ["H", "2i", 0.2367, 0.883, 0.1444], ["H", "2i", 0.3643, 0.1537, 0.9436], ["H", "2i", 0.4228, 0.4113, 0.0567], ["H", "2i", 0.4465, 0.5357, 0.3854], ["H", "2i", 0.4336, 0.7393, 0.9674], ["H", "2i", 0.4718, 0.6492, 0.1148], ["Fe", "2i", 0.4577, 0.2549, 0.3644], ["C", "2i", 0.0137, 0.5355, 0.3246], ["C", "2i", 0.0586, 0.9765, 0.6658], ["C", "2i", 0.0555, 0.6549, 0.3561], ["C", "2i", 0.0548, 0.0652, 0.185], ["C", "2i", 0.1314, 0.419, 0.3162], ["C", "2i", 0.1466, 0.9422, 0.0978], ["C", "2i", 0.1778, 0.3316, 0.9604], ["C", "2i", 0.2141, 0.6576, 0.378], ["C", "2i", 0.3147, 0.2423, 0.0091], ["C", "2i", 0.3219, 0.5386, 0.3692], ["C", "2i", 0.4676, 0.3202, 0.9962], ["P", "2i", 0.2159, 0.1727, 0.1888], ["S", "2i", 0.3894, 0.0731, 0.2705], ["Cl", "2i", 0.2858, 0.6663, 0.766], ["Cl", "2i", 0.3976, 0.2266, 0.5981]], "relaxed_in": "r²SCAN+rVV10", "starting_structure": "a measured one from the Crystallography Open Database"}, "values": {"filled_shells": {"N 2p": {"electrons_per_atom": 3.4, "centre_eV": -6.24, "lower_mark_eV": -10.1, "upper_mark_eV": -2.5}, "H 1s": {"electrons_per_atom": 0.6, "centre_eV": -6.35, "lower_mark_eV": -9.8, "upper_mark_eV": -4.4}, "Fe 3d": {"electrons_per_atom": 6.3, "centre_eV": -3.04, "lower_mark_eV": -5.2, "upper_mark_eV": -0.3}, "C 2p": {"electrons_per_atom": 2.8, "centre_eV": -6.16, "lower_mark_eV": -9.0, "upper_mark_eV": -3.6}, "P 3p": {"electrons_per_atom": 1.8, "centre_eV": -6.45, "lower_mark_eV": -10.2, "upper_mark_eV": -3.8}, "S 3p": {"electrons_per_atom": 4.6, "centre_eV": -3.45, "lower_mark_eV": -6.4, "upper_mark_eV": -1.8}, "Cl 3p": {"electrons_per_atom": 5.6, "centre_eV": -3.49, "lower_mark_eV": -5.0, "upper_mark_eV": -2.3}}, "shares_within_0.3_eV_of_the_valence_band_top_percent": {"Fe 3d": 90, "Cl 3p": 3, "C 2p": 2, "P 3p": 1, "the rest": 4}, "shares_within_0.3_eV_of_the_conduction_band_bottom_percent": {"Fe 3d": 69, "C 2p": 17, "Cl 3p": 5, "N 2p": 4, "P 3p": 1, "the rest": 4}, "shares_of_the_highest_filled_state_percent": {"Fe 3d": 89, "Cl 3p": 3, "C 2p": 2, "P 3p": 1, "the rest": 4}, "shares_of_the_lowest_empty_state_percent": {"Fe 3d": 65, "C 2p": 23, "N 2p": 4, "Cl 3p": 3, "H 1s": 1, "the rest": 4}, "other_spins_edge_below_the_valence_band_top_eV": 1.42, "other_spins_edge_above_the_conduction_band_bottom_eV": 0.63, "top_and_bottom_have_opposite_spins": false}, "ground_state": {"method": "r²SCAN+rVV10", "program": "our DFT code", "energy_above_hull_meV_per_atom": 127, "magnetic_order": "ferromagnetic", "kind_of_order_is_decided_in_this_method": false}, "notes_on_the_results": {"notes": ["What a shell has below the lowest energy that is counted, as in the 2s bands of N, O and F, is left out, so its count can be short. That limit may run through a band here, so the marks and centres of N 2p and P 3p may depend on it.", "The remaining notes are on the crystal's structure and ground state.", "The magnetic order is undecided, since the lowest states are too close to rank with confidence."]}, "run_times": {"this_property": ["Our DFT code, r²SCAN+rVV10 single point with density of states (74 atoms, 36 k-points, 288-point k-mesh for the density of states, spin-polarised): 8.5 min on 16 vCPUs (Intel Xeon)."]}}